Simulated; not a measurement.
{"formula": "IrO3", "space_group": "R-3c", "property": "band gap", "method": {"name": "HSE06, without phonons or spin–orbit coupling, but for the values that name the coupling", "program": "dft", "known_error": "In our tests HSE06 closed several narrow gaps, of up to 0.3 eV, and an optical one of 0.75 eV. A zero can also be false where the real crystal has a lower symmetry."}, "notes": ["The calculation keeps the crystal's symmetry, so it could miss a gap that needs orbitals or charges to order, or atoms to pair."], "structure": {"cell": {"a": 4.809, "c": 12.752}, "sites": [["Ir", "6b", 0, 0, 0], ["O", "18e", 0.3435, 0, 0.25]], "relaxed_in": "r²SCAN", "starting_structure": "a calculated one from the Open Quantum Materials Database"}, "values": {"band_gap_eV": 0.0, "band_gap_with_spin_orbit_eV": 0.0}, "ground_state": {"method": "r²SCAN", "program": "dft", "energy_above_hull_meV_per_atom": 110, "band_gap_eV": 0.0, "band_gap_with_spin_orbit_eV": 0.0, "magnetic_order": "none"}, "notes_on_the_results": {"notes": ["When HSE06 is made self-consistent with spin–orbit coupling, there is still no gap."]}, "run_times": {"this_property": ["HSE06 single point with band energies (8 atoms, 6×6×6 k-mesh, bands at 8 k-points): 60 s on 16 vCPUs (AMD EPYC).", "HSE06 single point (8 atoms, 6×6×6 k-mesh): 14 s on 16 vCPUs (AMD EPYC).", "r²SCAN+SOC single point with band energies (8 atoms, 7×7×7 k-mesh, with a search for the band edges over many further k-points): 6 s on 16 vCPUs (AMD EPYC).", "HSE06+SOC single point with band energies (8 atoms, 6×6×6 k-mesh, bands at 1 k-point): 1.7 min on 16 vCPUs (AMD EPYC).", "Together these used 49 vCPU-minutes."]}}